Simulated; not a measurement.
{"formula": "CsRbTcF6", "space_group": "P-31c", "property": "band gap", "method": {"name": "HSE06, without phonons or spin–orbit coupling", "program": "dft", "known_error": "In our one test on a magnet of a 4d or 5d metal HSE06's gap was about 2 eV wider than the measured one, and in 44 magnetic insulators of 3d metals it missed by 0.7 eV on average."}, "notes": ["The least direct gap is taken within one spin.", "Excitations within a partly filled d shell can absorb light far below this gap.", "The remaining notes are on the crystal's structure and ground state.", "r²SCAN can choose the wrong magnetic order, or give one to a crystal that really has none."], "caution": "The crystal's structure or ground state is in some doubt; see the notes after the results.", "values": {"band_gap_eV": 4.5, "gap_type": "between opposite spins", "valence_top_at": "Γ", "conduction_bottom_at": "Γ", "least_direct_gap_eV": 5.91, "least_direct_gap_at": "Γ"}, "structure": {"cell": {"a": 6.696, "c": 10.217}, "sites": [["Cs", "2b", 0, 0, 0], ["Rb", "2c", "1/3", "2/3", 0.25], ["Tc", "2d", "2/3", "1/3", 0.25], ["F", "12i", 0.0924, 0.4269, 0.643]], "relaxed_in": "r²SCAN", "starting_structure": "a calculated one from the Alexandria database"}, "ground_state": {"method": "r²SCAN", "program": "dft", "energy_above_hull_meV_per_atom": 53, "band_gap_eV": 2.88, "magnetic_order": "ferromagnetic", "kind_of_order_is_decided_in_this_method": false}, "notes_on_the_results": {"notes": ["The valence top is in the majority spin, and the conduction bottom in the other.", "The remaining notes are on the crystal's structure and ground state.", "The magnetic order is undecided, since the lowest states are too close to rank with confidence.", "The gap depends on the order: in r²SCAN and on the same k-points, another state, with opposed spins and no net moment, has a gap that is 0.06 eV wider."]}, "run_times": {"this_property": ["HSE06 single point with band energies (18 atoms, 18 k-points, bands at 3 k-points, spin-polarised): 36 s on 16 vCPUs (Intel Xeon)."]}}